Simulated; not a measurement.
{"formula": "SrPtBr4", "space_group": "I-4m2", "property": "spin–orbit splittings at the band edges", "method": {"name": "r²SCAN with spin–orbit coupling", "program": "dft", "known_error": "In our tests on 11 semiconductors with no atom heavier than tellurium, r²SCAN's split-off energies were typically 5% under the measured ones (in Carrier and Wei, arXiv:cond-mat/0403409), while its gaps are usually too narrow, and its spin splittings have had only one test against measurement (Sakano et al., arXiv:1205.3005)."}, "notes": ["The bands, and so the gap, were made self-consistent with spin–orbit coupling, with no atom moved.", "Coordinates of k are in the reciprocal axes of the conventional cell.", "The remaining notes are on the crystal's structure and ground state.", "In our tests on compounds of Rh, Ir, Pd, Pt or Au with oxygen or a halogen, the gap in r²SCAN+rVV10 was typically 30 to 50% narrower than HSE06's, which may itself be too wide.", "With spin–orbit coupling a gap in r²SCAN+rVV10 is usually too narrow, so it needn't be nearer the real one than the gap without."], "caution": "Some of these results are doubtful; see the notes after them.", "values": {"r²SCAN_gap_without_the_coupling_eV": 1.6, "r²SCAN_gap_with_the_coupling_eV": 1.45, "valence_top_at": "near k = (0.58, 0.42, 0)", "conduction_bottom_at": "zone-boundary point k = (0.5, 0.5, 0.5)", "valence_spin_splitting_meV": 17, "valence_spin_splitting_coefficient_α_eV_Å": 0.09, "conduction_spin_splitting_meV": 21}, "structure": {"cell": {"a": 7.141, "c": 7.608}, "sites": [["Sr", "2a", 0, 0, 0], ["Pt", "2c", 0, 0.5, 0.25], ["Br", "8h", 0.2418, 0.7418, 0.25]], "relaxed_in": "r²SCAN+rVV10", "starting_structure": "a calculated one from the Alexandria database"}, "ground_state": {"method": "r²SCAN+rVV10", "program": "dft", "energy_above_hull_meV_per_atom": 88, "magnetic_order": "none"}, "notes_on_the_results": {"notes": ["r²SCAN's gap with the coupling, 1.45 eV, is well under HSE06's with spin–orbit coupling, 2.49, which can make the spin splittings many times too large.", "Without the coupling, the valence edge at the zone-boundary point k = (0.5, 0.5, 0) has three levels within 567 meV. With it, the second pair of levels there lies 384 meV lower than the first, and the third 813 meV lower. The closest fit to one threefold level has a split-off energy of 482 meV. That doesn't count as a value, since levels so far apart may be unrelated, and fit by chance.", "Without the coupling, the conduction edge isn't a threefold level that lies clear of the other bands, so it gets no split-off energy.", "Spins at the valence edge: the band's two branches lie 17 meV apart. The edge lies 0.104 Å⁻¹ from the zone-boundary point k = (0.5, 0.5, 0), where time reversal makes them meet, and 2.3 meV higher than the band there. Near that point they part by 2αk, with a linear coefficient α of 0.09 eV Å along [1 −1 0] and under 0.05 across it. The spins point towards the point or away from it, in a radial pattern. Their component along any one axis makes up at most 52% of their squared length, with each direction of k weighted by its splitting squared. The points that are equivalent to it, or nearly, have other axes, and over them all the share is 40%. Rashba's pattern makes up 0% of the spins' squared length, with the same weights.", "Spins at the conduction edge: the band's two branches lie 21 meV apart, with their spins along [0 0 1]. The edge is a valley away from the k-points at which time reversal makes them meet, so it has no linear coefficient."]}, "run_times": {"this_property": ["r²SCAN single point, 2 runs (6 atoms): 5 s (75 k-points) and 15 s (192 k-points) on 4 vCPUs (Intel Xeon).", "r²SCAN single point with band energies, 2 runs (6 atoms, 75 k-points): 9 s (bands at 11 k-points) and 20 s (bands at 37 k-points) on 4 vCPUs (Intel Xeon).", "r²SCAN+SOC single point with band energies (6 atoms, 75 k-points, with a search for the band edges over many further k-points): 12 s on 16 vCPUs (Intel Xeon).", "Together these used 6.5 vCPU-minutes."]}}